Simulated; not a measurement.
{"formula": "K2BaZn3F12", "space_group": "R-3m", "property": "magnetic ground state among collinear orders", "method": {"name": "r²SCAN", "program": "dft", "known_error": "On oxides and halides that come out as metals without a U in our tests, it told rightly whether a magnet has a net moment or is an antiferromagnet in 25 of 44, and gave moments to 32 of 38 that have no magnetic order. Its competing phases and elements may have used any of our builds. Put on one zero, their energies agreed within 0.13 meV per atom in nine of ten, but about one magnetic run in fifty ended in another state."}, "notes": ["The moments are spins alone, and a site's is that within a sphere whose radius is about 0.4 of its atom's shortest bond.", "A label such as F1 counts that element's sites, in the structure's order.", "Without a U, r²SCAN can turn an insulating oxide or halide with moments into a metal.", "r²SCAN can give a metal moments that are too large, or that the real one lacks, and can choose the wrong order."], "caution": "Some of these results are doubtful; see the notes after them.", "values": {"magnetic_order": "ferromagnetic", "kind_of_order_is_decided_in_this_method": false, "net_moment_μB_per_formula_unit": 2.0, "magnetisation_T": 0.086, "site_moments_μB": {"Zn": 0.22, "F1": 0.09, "F2": 0.14}, "spin_polarisation_at_fermi_level_percent": -100, "whole_band_gap_of_the_insulating_spin_eV": 6.66, "list_of_orders": [{"order": "parallel spins", "energy_meV_per_magnetic_atom": 0}, {"order": "spins opposed in none of the Zn–Zn pairs at 3.75 Å, all at 5.99 Å and none at 6.49 Å", "energy_meV_per_magnetic_atom": 0.5}, {"order": "spins opposed in 1/3 of the Zn–Zn pairs at 3.75 Å, 1/3 at 5.99 Å and 2/3 at 6.49 Å", "energy_meV_per_magnetic_atom": 15.1}, {"order": "spins opposed in 1/3 of the Zn–Zn pairs at 3.75 Å, 1/6 at 5.99 Å and 2/3 at 6.49 Å", "energy_meV_per_magnetic_atom": 15.3}]}, "structure": {"cell": {"a": 7.492, "c": 16.746}, "sites": [["K", "6c", 0, 0, 0.388], ["Ba", "3a", 0, 0, 0], ["Zn", "9d", 0.5, 0, 0.5], ["F", "18h", 0.1275, 0.8725, 0.1418], ["F", "18h", 0.1389, 0.8611, 0.7239]], "relaxed_in": "r²SCAN", "starting_structure": "a calculated one from the Alexandria database"}, "ground_state": {"method": "r²SCAN", "program": "dft", "energy_above_hull_meV_per_atom": 32}, "notes_on_the_results": {"notes": ["By their coarse meshes of k-points, the list's energies can be several meV off.", "The polarisation is averaged over about 0.1 eV, and is negative since it favours the minority spin.", "The magnetic order is undecided, since the lowest states are too close to rank with confidence. One of them has opposed spins and no net moment, and the values are for another.", "This is the lowest state found from eight collinear starts. The list's distances and energies, per Zn, are from rougher runs with fewer k-points, on the structure relaxed from parallel spins. With the full k-points, and relaxed only where that promised a gain, the best other state lies 0.5 meV per Zn higher. The list leaves out further states, from +35 up.", "It is a half-metal, with its gap in the majority spin."]}}